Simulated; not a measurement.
{"material": "amorphous Be₀.₆Zr₀.₄O₁.₄ on GaN", "family": "amorphous insulators on GaN and silicon carbide", "design": {"channel": "GaN", "host": "Be", "guest": "Zr", "share": 0.4, "nitrogen": 0}, "what": "one cell of amorphous Be₀.₆Zr₀.₄O₁.₄", "formula": "Be30Zr20O70", "method": "Quenched from the melt with the learned potential PET-MAD, which also gave the vibrations, and relaxed with its cell in r²SCAN (our DFT code). The gap with vibrations is from one snapshot, so its difference from the gap at rest is noisy. A gap is at Γ. It passes over one filled level for every 20 anions, and up to as many empty ones that are spread over fewer than ten atoms. The optical permittivity is from r²SCAN in VASP.", "check_against_measurements": {"summary": "Barriers for holes were compared with 18 photoemission values from three groups, mostly of simple oxides on GaN. A change of insulator within one group's values was 0.63 eV off, against 1.03 eV for predicting no change, but among the metal oxides alone it was hardly better than predicting no change. Barriers for electrons failed the same check (1.6 eV off, no better than no change), and oxynitrides, the interface's own dipole and the other properties are unchecked.", "properties": {"barrier for holes": {"bar": "missed, with an error in a change of 0.63 eV, where 0.5 was allowed and predicting no change gives 1.03", "least_change_taken_as_resolved": "0.65 eV"}}, "failed": {"barrier for electrons": "an error in a change of 1.63 eV, against a bar of 0.50 and 1.60 for predicting no change"}}, "known_limit": "Against 12 measured cases on GaN and SiC, ten of this method's conduction edges were within about 0.8 eV, as often high as low. MgO's was about 3 eV too low, and that of an oxide of Al and Ti 1.5 eV too high. So a change in the barrier for electrons between insulators was no better than predicting none.", "caveats": ["By our own rule, a cell is partly crystallised if its cations' strongest Bragg peak is over half a perfect crystal's. Glassy ones have 0.15 to 0.4 of it, and some lie between.", "The hybrid's gaps of these glasses can miss those of real films by about 2 eV either way. Silica's is 9.9 eV against a measured 8.9 (Afanas'ev and Stesmans, 2000), and MgO's barriers on GaN are 2.3 eV for holes and 0.1 for electrons, against a measured 1.2 and 2.8 (Supardan and colleagues, 2019)."], "quench_ps": 14.4, "partly_crystallised": false, "density_g_cm3": 4.202, "optical_permittivity_zz": 3.826, "gap_ev": {"r2scan": 4.519, "hse06": 5.639, "dielectric_dependent_pbe0": 6.522, "dielectric_dependent_pbe0_with_vibrations": 6.532}, "cations": {"Be": {"anions_around": 3.633, "median_bond_angstrom": 1.614}, "Zr": {"anions_around": 6.5, "median_bond_angstrom": 2.125}}, "largest_force_left_ev_angstrom": 0.031, "structure_from_learned_potential": {"lattice_angstrom": [[10.836, 0.0, 0.0], [0.0, 10.836, 0.0], [0.0, 0.0, 10.836]], "sites_fractional": [["O", 0.1017, 0.5146, 0.1253], ["O", 0.383, 0.1363, 0.4456], ["Zr", 0.7899, 0.5602, 0.2668], ["O", 0.7203, 0.315, 0.5019], ["O", 0.4559, 0.7228, 0.8073], ["Be", 0.7913, 0.82, 0.1792], ["Be", 0.3079, 0.1916, 0.8958], ["O", 0.0148, 0.7174, 0.5857], ["O", 0.4083, 0.3994, 0.3865], ["Zr", 0.9321, 0.0615, 0.4203], ["O", 0.5523, 0.979, 0.3164], ["O", 0.6713, 0.1379, 0.9659], ["Be", 0.5848, 0.7094, 0.1065], ["O", 0.0103, 0.2837, 0.1959], ["Be", 0.5259, 0.0949, 0.965], ["O", 0.26, 0.0905, 0.9974], ["Be", 0.8033, 0.2955, 0.386], ["O", 0.8559, 0.5751, 0.086], ["O", 0.5485, 0.8868, 0.5555], ["Be", 0.4111, 0.3638, 0.9038], ["Be", 0.0143, 0.3427, 0.3388], ["Zr", 0.0971, 0.1427, 0.0996], ["Be", 0.341, 0.0936, 0.124], ["Be", 0.5254, 0.1956, 0.7397], ["Be", 0.807, 0.687, 0.9893], ["O", 0.9471, 0.6544, 0.3427], ["O", 0.0125, 0.233, 0.6818], ["O", 0.6336, 0.4594, 0.2096], ["Be", 0.3916, 0.5371, 0.045], ["O", 0.1553, 0.5036, 0.6843], ["Zr", 0.4876, 0.5567, 0.3126], ["O", 0.6777, 0.2111, 0.7324], ["O", 0.1787, 0.7461, 0.8235], ["Zr", 0.1501, 0.8564, 0.5822], ["O", 0.6562, 0.554, 0.4328], ["Be", 0.729, 0.4538, 0.563], ["Zr", 0.6448, 0.731, 0.5127], ["O", 0.8514, 0.0953, 0.5886], ["O", 0.2178, 0.1393, 0.7875], ["O", 0.2709, 0.8752, 0.4276], ["Be", 0.9184, 0.1359, 0.7124], ["Be", 0.9352, 0.7561, 0.4595], ["Zr", 0.6083, 0.3173, 0.0797], ["Be", 0.917, 0.9501, 0.0995], ["O", 0.8505, 0.5121, 0.6186], ["Zr", 0.3107, 0.616, 0.7472], ["O", 0.0354, 0.9334, 0.7443], ["O", 0.1513, 0.063, 0.5322], ["O", 0.8939, 0.8989, 0.2362], ["O", 0.6956, 0.722, 0.219], ["Be", 0.2405, 0.8556, 0.1489], ["O", 0.5158, 0.8351, 0.1236], ["Zr", 0.9667, 0.4189, 0.0447], ["Be", 0.8169, 0.1615, 0.9907], ["Zr", 0.5318, 0.2574, 0.4393], ["O", 0.445, 0.4723, 0.806], ["O", 0.297, 0.59, 0.9534], ["O", 0.6571, 0.6712, 0.9799], ["O", 0.4614, 0.215, 0.8783], ["O", 0.6341, 0.4491, 0.6773], ["Be", 0.4828, 0.4249, 0.6679], ["Be", 0.6781, 0.3507, 0.7779], ["O", 0.4592, 0.6152, 0.1434], ["Zr", 0.2463, 0.0477, 0.3497], ["O", 0.2716, 0.3338, 0.8938], ["O", 0.0724, 0.0325, 0.2686], ["O", 0.4059, 0.5262, 0.5947], ["O", 0.8071, 0.2979, 0.0787], ["O", 0.4768, 0.9611, 0.9171], ["O", 0.4834, 0.121, 0.1034], ["Zr", 0.9687, 0.5952, 0.7167], ["O", 0.5894, 0.2275, 0.2654], ["O", 0.2839, 0.8347, 0.0121], ["O", 0.4503, 0.406, 0.0383], ["Be", 0.8722, 0.2102, 0.1859], ["Be", 0.7206, 0.1003, 0.8283], ["O", 0.0189, 0.2279, 0.4342], ["O", 0.3212, 0.9592, 0.2005], ["Be", 0.4312, 0.8771, 0.0217], ["O", 0.2166, 0.2902, 0.5862], ["O", 0.2874, 0.9342, 0.6985], ["O", 0.1138, 0.4461, 0.3814], ["O", 0.8215, 0.1687, 0.3175], ["Zr", 0.5386, 0.8887, 0.7487], ["Be", 0.334, 0.7427, 0.4416], ["Be", 0.0327, 0.8822, 0.2814], ["O", 0.0378, 0.9552, 0.9909], ["Zr", 0.1153, 0.6092, 0.2748], ["Be", 0.5037, 0.8549, 0.2648], ["Be", 0.2385, 0.7138, 0.95], ["Be", 0.0908, 0.2142, 0.5583], ["O", 0.289, 0.614, 0.3635], ["O", 0.7113, 0.9505, 0.7959], ["O", 0.2525, 0.1784, 0.2084], ["Zr", 0.8872, 0.8995, 0.8566], ["Be", 0.551, 0.0933, 0.2283], ["O", 0.4835, 0.064, 0.7005], ["O", 0.049, 0.2618, 0.9613], ["Be", 0.571, 0.9904, 0.4591], ["O", 0.7977, 0.7989, 0.4723], ["O", 0.6267, 0.1098, 0.503], ["O", 0.4626, 0.2825, 0.6335], ["O", 0.1315, 0.792, 0.2128], ["O", 0.8253, 0.8416, 0.0347], ["Be", 0.7241, 0.1749, 0.5861], ["Zr", 0.6018, 0.5871, 0.8263], ["O", 0.6558, 0.7131, 0.6962], ["O", 0.8943, 0.0945, 0.0955], ["O", 0.8672, 0.1091, 0.8473], ["Zr", 0.2573, 0.4544, 0.5002], ["O", 0.2765, 0.713, 0.5822], ["O", 0.6684, 0.4101, 0.9048], ["Zr", 0.1202, 0.3344, 0.793], ["Zr", 0.3205, 0.1192, 0.63], ["Zr", 0.1909, 0.9517, 0.8634], ["O", 0.0179, 0.8801, 0.4319], ["O", 0.8734, 0.4059, 0.3322], ["O", 0.9945, 0.4663, 0.8626], ["O", 0.4838, 0.7416, 0.3747], ["O", 0.8774, 0.7071, 0.8482]]}, "structure_after_r2scan": {"lattice_angstrom": [[10.926, -0.044, 0.103], [-0.044, 10.811, 0.144], [0.103, 0.144, 10.758]], "sites_fractional": [["O", 0.0961, 0.5218, 0.1275], ["O", 0.3878, 0.1309, 0.4422], ["Zr", 0.79, 0.5594, 0.2683], ["O", 0.7182, 0.3167, 0.4983], ["O", 0.4562, 0.7222, 0.8039], ["Be", 0.7916, 0.8206, 0.1789], ["Be", 0.3083, 0.1899, 0.8938], ["O", 0.0166, 0.7142, 0.585], ["O", 0.4106, 0.4008, 0.387], ["Zr", 0.928, 0.0585, 0.4214], ["O", 0.5562, 0.977, 0.3155], ["O", 0.6714, 0.1393, 0.9677], ["Be", 0.585, 0.71, 0.1057], ["O", 0.0114, 0.2831, 0.1942], ["Be", 0.5253, 0.0972, 0.9657], ["O", 0.2599, 0.0881, 0.9973], ["Be", 0.8034, 0.2949, 0.3839], ["O", 0.8536, 0.5748, 0.0842], ["O", 0.5473, 0.8865, 0.5564], ["Be", 0.4113, 0.362, 0.9044], ["Be", 0.0165, 0.3405, 0.3379], ["Zr", 0.0984, 0.1428, 0.0989], ["Be", 0.3396, 0.0947, 0.1229], ["Be", 0.5233, 0.1949, 0.7379], ["Be", 0.8045, 0.6851, 0.9876], ["O", 0.943, 0.6551, 0.3464], ["O", 0.0155, 0.2326, 0.68], ["O", 0.6349, 0.4582, 0.2145], ["Be", 0.3931, 0.5335, 0.0487], ["O", 0.1581, 0.5007, 0.6835], ["Zr", 0.4896, 0.5585, 0.3163], ["O", 0.6752, 0.2114, 0.7314], ["O", 0.1809, 0.7443, 0.8294], ["Zr", 0.15, 0.8557, 0.5838], ["O", 0.661, 0.5573, 0.4353], ["Be", 0.7263, 0.4564, 0.5589], ["Zr", 0.6471, 0.7358, 0.5117], ["O", 0.8486, 0.0983, 0.5904], ["O", 0.218, 0.1395, 0.7873], ["O", 0.2698, 0.8757, 0.4272], ["Be", 0.915, 0.1414, 0.7109], ["Be", 0.9346, 0.7579, 0.4617], ["Zr", 0.6111, 0.3187, 0.0814], ["Be", 0.919, 0.951, 0.0966], ["O", 0.848, 0.5081, 0.6196], ["Zr", 0.3118, 0.6144, 0.7494], ["O", 0.0361, 0.9298, 0.7443], ["O", 0.1535, 0.0625, 0.5324], ["O", 0.8949, 0.8966, 0.2345], ["O", 0.6947, 0.7219, 0.2204], ["Be", 0.2412, 0.8568, 0.1519], ["O", 0.5151, 0.8337, 0.1258], ["Zr", 0.9674, 0.4212, 0.0463], ["Be", 0.8168, 0.1627, 0.9906], ["Zr", 0.5318, 0.2577, 0.4369], ["O", 0.4455, 0.4719, 0.8052], ["O", 0.3002, 0.5873, 0.9579], ["O", 0.6559, 0.6716, 0.9789], ["O", 0.4606, 0.214, 0.8768], ["O", 0.6305, 0.4504, 0.6737], ["Be", 0.4823, 0.4264, 0.6656], ["Be", 0.6767, 0.3515, 0.774], ["O", 0.4613, 0.6117, 0.1446], ["Zr", 0.2443, 0.0504, 0.3496], ["O", 0.2726, 0.3322, 0.8931], ["O", 0.0714, 0.0336, 0.268], ["O", 0.4048, 0.527, 0.5924], ["O", 0.8082, 0.2985, 0.0781], ["O", 0.479, 0.9625, 0.919], ["O", 0.4814, 0.1219, 0.1041], ["Zr", 0.9638, 0.591, 0.717], ["O", 0.5912, 0.2246, 0.2629], ["O", 0.2858, 0.8326, 0.0154], ["O", 0.4537, 0.4045, 0.0376], ["Be", 0.8736, 0.2094, 0.1843], ["Be", 0.7201, 0.1012, 0.8295], ["O", 0.0194, 0.2235, 0.4328], ["O", 0.3193, 0.9618, 0.2], ["Be", 0.4302, 0.8787, 0.0261], ["O", 0.2188, 0.287, 0.5786], ["O", 0.2848, 0.9341, 0.6993], ["O", 0.1135, 0.444, 0.3821], ["O", 0.822, 0.1684, 0.3177], ["Zr", 0.5403, 0.8902, 0.7511], ["Be", 0.3324, 0.7431, 0.4423], ["Be", 0.0318, 0.8839, 0.2813], ["O", 0.0373, 0.9553, 0.9914], ["Zr", 0.1119, 0.6109, 0.2786], ["Be", 0.5082, 0.8527, 0.2673], ["Be", 0.2421, 0.7111, 0.9547], ["Be", 0.0932, 0.2108, 0.5553], ["O", 0.286, 0.6166, 0.3655], ["O", 0.7112, 0.9522, 0.7957], ["O", 0.2522, 0.1817, 0.2061], ["Zr", 0.8851, 0.8991, 0.8542], ["Be", 0.551, 0.0917, 0.2263], ["O", 0.4816, 0.0636, 0.6992], ["O", 0.0471, 0.2621, 0.9606], ["Be", 0.568, 0.9926, 0.4587], ["O", 0.8003, 0.8091, 0.4766], ["O", 0.6263, 0.11, 0.5026], ["O", 0.4619, 0.2833, 0.6312], ["O", 0.1303, 0.7948, 0.2158], ["O", 0.8245, 0.8425, 0.0333], ["Be", 0.7214, 0.1756, 0.585], ["Zr", 0.6018, 0.5858, 0.8262], ["O", 0.6589, 0.7123, 0.6948], ["O", 0.8953, 0.0953, 0.0948], ["O", 0.8652, 0.1112, 0.8471], ["Zr", 0.2552, 0.4575, 0.5022], ["O", 0.2761, 0.7139, 0.5854], ["O", 0.6711, 0.4107, 0.9013], ["Zr", 0.1217, 0.3305, 0.793], ["Zr", 0.3205, 0.118, 0.6285], ["Zr", 0.19, 0.9482, 0.8657], ["O", 0.018, 0.882, 0.4333], ["O", 0.8769, 0.4052, 0.3284], ["O", 0.9974, 0.4659, 0.8627], ["O", 0.4832, 0.7417, 0.3772], ["O", 0.8745, 0.7061, 0.8464]]}, "run_times": ["r²SCAN and HSE06 on the channel's crystal in our DFT code (4 atoms): 11 s on 16 vCPUs (Intel Xeon).", "melt, quench and vibrations of the glass with PET-MAD, 6 runs (120 atoms): 2,564 to 3,360 s each on 4 vCPUs (AMD EPYC).", "r²SCAN relaxation of the glass in our DFT code, 6 runs (120 atoms): 174 to 343 s each on 16 vCPUs (AMD EPYC, Intel Xeon).", "levels of the glass in our DFT code, once with HSE06 and twice with dielectric-dependent PBE0, 6 runs (120 atoms): 174 to 747 s each on 16 vCPUs (AMD EPYC, Intel Xeon).", "melt and quench of the insulator on the channel with PET-MAD, 10 runs (304 atoms): 1,406 to 2,972 s each on 16 vCPUs (AMD EPYC).", "r²SCAN relaxation of the stack in our DFT code, 10 runs (394 atoms): 328 to 767 s each on 16 vCPUs (AMD EPYC, Intel Xeon)."]}